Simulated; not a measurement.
{"series": "XPS lines: Interstitials at interface 1, in a stack of amorphous HfO₂ and amorphous SiO₂ between TiN(001) electrodes with 1.7 more O per nm², by the element", "what_changes": "the element. The atom with the hole differs too, as each member says", "about": "These values are gathered from the members' own records, and the series may have further members that aren't given here. A pair of members is compared in the methods that have both. The methods disagree on it if two put it in opposite orders, each by more than any stated margin, and it's otherwise too close to tell if one is within that margin. Signs are counted likewise. A percentage is null where the mean size is within the margin. Agreement between methods doesn't show that they're right.", "quantities": [{"quantity": "the change that the defect makes in an atom's Hf 4f binding energy, in eV", "methods_and_checks": ["XPS binding energies by ΔSCF in VASP 6.6.1, with plane waves to 420 eV and PAW potentials, in the meta-GGA r²SCAN, the meta-GGA LAK and the GGA PBEsol, each self-consistent. A binding energy is the total energy with one core electron taken from one atom, less the ground state's, with the atoms held. The valence electrons relax about the hole. The hole is spherical and has no spin, and the other core electrons are frozen, so there are no multiplets, spin–orbit splittings, satellites or widths. The structures were relaxed beforehand in our DFT code's r²SCAN. The runs have the one k-point (¼, ¼, 0), 0.2 eV of Gaussian smearing and no spin. The electron goes to the Fermi level, so the cell stays neutral. The hole's periodic images are removed by this study's own model of a Gaussian charge between grounded plates, with the oxide's calculated optical permittivity. The metal's electrons screen the hole, partly on its own atom, whose gain is counted in the bands within about 1 eV of the Fermi level. Holes are made only in the metal and within about 5.5 Å of it, since in so small a cell a further one and its images can pull the oxide's conduction band down to the Fermi level. The defect has the lowest form that a search found near its site, from starts that were built by rule or proposed by learned potentials. It's named as it was built, and its bonds show what it became. Only a few of the added and near atoms have a hole. Most near ones were picked for a bond to an added atom or for the largest change of their potential in our DFT code, so they aren't typical. The Fermi level sets its charge. Its own images are removed by that model too, with the static permittivity and a charge that is fitted to the far atoms' levels. Each binding energy is calculated as a difference from the same line in a gas. A shift uses no measured value. Against measurements, this study's HSE06 values (r²SCAN's at metals) were off on average by 0.32 eV (28.4%) in 55 shifts of atoms at interfaces or defects (with the right sign in 50 of the 51 of 0.3 eV or more), 0.33 eV (12.1%) in 16 shifts between layers (with the right sign in 16 of the 16 of 0.3 eV or more) and 0.42 eV (42% of a typical shift of 1 eV) in 38 lines counted from another element's or from a metal's Fermi level. Our marks are 25% with nine right signs in ten for each of the first two groups, and 0.5 eV for the third. By those, the first misses. Without GeO₂'s values, whose miss led us to change Ge's PAW file, the first group was 0.29 eV (26.6%) off, and the first misses. 49 more measured values have no calculated one. A measured peak's assignment to a bonding is itself often inferred, and some were measured on another shell, as Ga's and Ge's 3d. As a test of the frozen core, HSE06's shifts between gas molecules were set against all-electron ΔSCF in PySCF: Hf 4f was, on average over 3 shifts, 0.29 eV (21%) too large. Each value is one atom's, in one small model, and atoms of one bonding differ by a few tenths of an eV in a glass. The core is frozen but for the hole."], "members": [{"member": "interstitial F, 1.8 Å into the amorphous HfO₂ from the electrode's outer plane at interface 1: Hf201, bonded to the added F, with bonds to five O, one F and one N", "note": "With the defect, 10 bonds beyond the defect's own atoms have formed or broken, so the changes include a rearrangement of the stack. In r²SCAN, LAK and PBEsol the hole on Hf201 with the defect takes much of an electron from the metal, so its line is a well-screened state's, up to about 1 eV under the poorly screened one. In r²SCAN, LAK and PBEsol the hole on Hf201 in the clean stack takes much of an electron from the metal, so its line is a well-screened state's, up to about 1 eV under the poorly screened one.", "r²SCAN": 0.46, "LAK": 0.47, "PBEsol": 0.43}, {"member": "interstitial N, 2.1 Å into the amorphous HfO₂ from the electrode's outer plane at interface 1: Hf199, bonded to the added N, with bonds to five O and one N", "note": "With the defect, the added N312 has taken the site of O175, which has moved by 2.4 Å; 16 bonds beyond the defect's own atoms have formed or broken, so the changes include a rearrangement of the stack. In r²SCAN, LAK and PBEsol the hole on Hf199 in the clean stack takes much of an electron from the metal, so its line is a well-screened state's, up to about 1 eV under the poorly screened one.", "r²SCAN": -0.19, "LAK": -0.16, "PBEsol": -0.2}, {"member": "interstitial O, 2.0 Å into the amorphous HfO₂ from the electrode's outer plane at interface 1: Hf199, bonded to the added O, with bonds to six O", "note": "With the defect, O175 lies 2.4 Å from its own site in the clean stack; the added O312 has taken the site of O175; 16 bonds beyond the defect's own atoms have formed or broken, so the changes include a rearrangement of the stack. In r²SCAN and LAK the hole on Hf199 with the defect takes much of an electron from the metal, so its line is a well-screened state's, up to about 1 eV under the poorly screened one. In r²SCAN, LAK and PBEsol the hole on Hf199 in the clean stack takes much of an electron from the metal, so its line is a well-screened state's, up to about 1 eV under the poorly screened one.", "r²SCAN": 0.12, "LAK": 0.15, "PBEsol": 0.09}], "agreement": {"margin": 0.1, "all methods": {"on_each_member's_sign": {"agree": 2, "disagree": 0, "too_close_to_tell": 1}, "on_each_pair's_order": {"agree": 3, "disagree": 0}}, "LAK against r²SCAN": {"on_each_member's_sign": {"agree": 3, "disagree": 0}, "on_each_pair's_order": {"agree": 3, "disagree": 0}, "mean_difference": 0.0233, "mean_absolute_difference_as_percent_of_the_mean_size": 9.1, "mean_absolute_difference_in_changes_between_members_as_percent_of_their_mean_size": 3.1}, "PBEsol against r²SCAN": {"on_each_member's_sign": {"agree": 2, "disagree": 0, "too_close_to_tell": 1}, "on_each_pair's_order": {"agree": 3, "disagree": 0}, "mean_difference": -0.0233, "mean_absolute_difference_as_percent_of_the_mean_size": 9.1, "mean_absolute_difference_in_changes_between_members_as_percent_of_their_mean_size": 3.1}}}, {"quantity": "the change that the defect makes in an atom's O 1s binding energy, in eV", "methods_and_checks": ["XPS binding energies by ΔSCF in VASP 6.6.1, with plane waves to 420 eV and PAW potentials, in the meta-GGA r²SCAN, the meta-GGA LAK and the GGA PBEsol, each self-consistent. A binding energy is the total energy with one core electron taken from one atom, less the ground state's, with the atoms held. The valence electrons relax about the hole. The hole is spherical and has no spin, and the other core electrons are frozen, so there are no multiplets, spin–orbit splittings, satellites or widths. The structures were relaxed beforehand in our DFT code's r²SCAN. The runs have the one k-point (¼, ¼, 0), 0.2 eV of Gaussian smearing and no spin. The electron goes to the Fermi level, so the cell stays neutral. The hole's periodic images are removed by this study's own model of a Gaussian charge between grounded plates, with the oxide's calculated optical permittivity. The metal's electrons screen the hole, partly on its own atom, whose gain is counted in the bands within about 1 eV of the Fermi level. Holes are made only in the metal and within about 5.5 Å of it, since in so small a cell a further one and its images can pull the oxide's conduction band down to the Fermi level. The defect has the lowest form that a search found near its site, from starts that were built by rule or proposed by learned potentials. It's named as it was built, and its bonds show what it became. Only a few of the added and near atoms have a hole. Most near ones were picked for a bond to an added atom or for the largest change of their potential in our DFT code, so they aren't typical. The Fermi level sets its charge. Its own images are removed by that model too, with the static permittivity and a charge that is fitted to the far atoms' levels. Each binding energy is calculated as a difference from the same line in a gas, and put on an absolute scale by the measured O 1s at 539.9 eV in H₂O (as given in Huang, J. Chem. Theory Comput., 20, 7990, 2024). A shift uses no measured value. Against measurements, this study's HSE06 values (r²SCAN's at metals) were off on average by 0.32 eV (28.4%) in 55 shifts of atoms at interfaces or defects (with the right sign in 50 of the 51 of 0.3 eV or more), 0.33 eV (12.1%) in 16 shifts between layers (with the right sign in 16 of the 16 of 0.3 eV or more) and 0.42 eV (42% of a typical shift of 1 eV) in 38 lines counted from another element's or from a metal's Fermi level. Our marks are 25% with nine right signs in ten for each of the first two groups, and 0.5 eV for the third. By those, the first misses. Without GeO₂'s values, whose miss led us to change Ge's PAW file, the first group was 0.29 eV (26.6%) off, and the first misses. 49 more measured values have no calculated one. A measured peak's assignment to a bonding is itself often inferred, and some were measured on another shell, as Ga's and Ge's 3d. Of the shifts in the first two groups, O's 12 were 0.50 eV (32.1%) off. As a test of the frozen core, HSE06's shifts between gas molecules were set against all-electron ΔSCF in PySCF: O 1s was, on average over 15 shifts, 0.02 eV (1%) off. Each value is one atom's, in one small model, and atoms of one bonding differ by a few tenths of an eV in a glass. The core is frozen but for the hole."], "members": [{"member": "interstitial F, 1.8 Å into the amorphous HfO₂ from the electrode's outer plane at interface 1: O308, 2.7 Å from the defect's centre, with bonds to two Hf and one Ti", "note": "With the defect, 10 bonds beyond the defect's own atoms have formed or broken, so the changes include a rearrangement of the stack.", "r²SCAN": -0.37, "LAK": -0.38, "PBEsol": -0.34}, {"member": "interstitial N, 2.1 Å into the amorphous HfO₂ from the electrode's outer plane at interface 1: O155, 3.6 Å from the defect's centre, with bonds to four Hf", "note": "With the defect, the added N312 has taken the site of O175, which has moved by 2.4 Å; 16 bonds beyond the defect's own atoms have formed or broken, so the changes include a rearrangement of the stack.", "r²SCAN": -0.48, "LAK": -0.46, "PBEsol": -0.43}, {"member": "interstitial O, 2.0 Å into the amorphous HfO₂ from the electrode's outer plane at interface 1: O175, 2.9 Å from the defect's centre, with bonds to three Hf", "note": "With the defect, O175 lies 2.4 Å from its own site in the clean stack; the added O312 has taken the site of O175; 16 bonds beyond the defect's own atoms have formed or broken, so the changes include a rearrangement of the stack.", "r²SCAN": -0.22, "LAK": -0.22, "PBEsol": -0.18}], "agreement": {"margin": 0.1, "all methods": {"on_each_member's_sign": {"agree": 3, "disagree": 0}, "on_each_pair's_order": {"agree": 2, "disagree": 0, "too_close_to_tell": 1}}, "LAK against r²SCAN": {"on_each_member's_sign": {"agree": 3, "disagree": 0}, "on_each_pair's_order": {"agree": 2, "disagree": 0, "too_close_to_tell": 1}, "mean_difference": 0.00333, "mean_absolute_difference_as_percent_of_the_mean_size": 2.8, "mean_absolute_difference_in_changes_between_members_as_percent_of_their_mean_size": 11.5}, "PBEsol against r²SCAN": {"on_each_member's_sign": {"agree": 3, "disagree": 0}, "on_each_pair's_order": {"agree": 2, "disagree": 0, "too_close_to_tell": 1}, "mean_difference": 0.04, "mean_absolute_difference_as_percent_of_the_mean_size": 11.2, "mean_absolute_difference_in_changes_between_members_as_percent_of_their_mean_size": 7.7}}}, {"quantity": "the change that the defect makes in an atom's Ti 2p binding energy, in eV", "methods_and_checks": ["XPS binding energies by ΔSCF in VASP 6.6.1, with plane waves to 420 eV and PAW potentials, in the meta-GGA r²SCAN, the meta-GGA LAK and the GGA PBEsol, each self-consistent. A binding energy is the total energy with one core electron taken from one atom, less the ground state's, with the atoms held. The valence electrons relax about the hole. The hole is spherical and has no spin, and the other core electrons are frozen, so there are no multiplets, spin–orbit splittings, satellites or widths. The structures were relaxed beforehand in our DFT code's r²SCAN. The runs have the one k-point (¼, ¼, 0), 0.2 eV of Gaussian smearing and no spin. The electron goes to the Fermi level, so the cell stays neutral. The hole's periodic images are removed by this study's own model of a Gaussian charge between grounded plates, with the oxide's calculated optical permittivity. The metal's electrons screen the hole, partly on its own atom, whose gain is counted in the bands within about 1 eV of the Fermi level. Holes are made only in the metal and within about 5.5 Å of it, since in so small a cell a further one and its images can pull the oxide's conduction band down to the Fermi level. The defect has the lowest form that a search found near its site, from starts that were built by rule or proposed by learned potentials. It's named as it was built, and its bonds show what it became. Only a few of the added and near atoms have a hole. Most near ones were picked for a bond to an added atom or for the largest change of their potential in our DFT code, so they aren't typical. The Fermi level sets its charge. Its own images are removed by that model too, with the static permittivity and a charge that is fitted to the far atoms' levels. Each binding energy is calculated as a difference from the same line in a gas, and put on an absolute scale by the measured Ti 2p₃/₂ at 465.4 eV in TiCl₄ (as given in Kahk, Faraday Discuss., 236, 364, 2022). A shift uses no measured value. Against measurements, this study's HSE06 values (r²SCAN's at metals) were off on average by 0.32 eV (28.4%) in 55 shifts of atoms at interfaces or defects (with the right sign in 50 of the 51 of 0.3 eV or more), 0.33 eV (12.1%) in 16 shifts between layers (with the right sign in 16 of the 16 of 0.3 eV or more) and 0.42 eV (42% of a typical shift of 1 eV) in 38 lines counted from another element's or from a metal's Fermi level. Our marks are 25% with nine right signs in ten for each of the first two groups, and 0.5 eV for the third. By those, the first misses. Without GeO₂'s values, whose miss led us to change Ge's PAW file, the first group was 0.29 eV (26.6%) off, and the first misses. 49 more measured values have no calculated one. A measured peak's assignment to a bonding is itself often inferred, and some were measured on another shell, as Ga's and Ge's 3d. As a test of the frozen core, HSE06's shifts between gas molecules were set against all-electron ΔSCF in PySCF: Ti 2p was, in one shift, 0.29 eV (7%) too large. Each value is one atom's, in one small model, and atoms of one bonding differ by a few tenths of an eV in a glass. The core is frozen but for the hole."], "members": [{"member": "interstitial F, 1.8 Å into the amorphous HfO₂ from the electrode's outer plane at interface 1: Ti129, bonded to the added F, with bonds to five N and one F", "note": "With the defect, 10 bonds beyond the defect's own atoms have formed or broken, so the changes include a rearrangement of the stack.", "r²SCAN": 0.22, "LAK": 0.24, "PBEsol": 0.19}, {"member": "interstitial H, 1.0 Å outside the electrode's outer plane at interface 1: Ti96, 3.1 Å from the defect's centre, with bonds to six N", "r²SCAN": 0.08, "LAK": 0.06, "PBEsol": 0.1}, {"member": "interstitial N, 2.1 Å into the amorphous HfO₂ from the electrode's outer plane at interface 1: Ti129, bonded to the added N, with bonds to six N", "note": "With the defect, the added N312 has taken the site of O175, which has moved by 2.4 Å; 16 bonds beyond the defect's own atoms have formed or broken, so the changes include a rearrangement of the stack.", "r²SCAN": 0.68, "LAK": 0.74, "PBEsol": 0.57}, {"member": "interstitial O, 2.0 Å into the amorphous HfO₂ from the electrode's outer plane at interface 1: Ti129, bonded to the added O, with bonds to five N and one O", "note": "With the defect, O175 lies 2.4 Å from its own site in the clean stack; the added O312 has taken the site of O175; 16 bonds beyond the defect's own atoms have formed or broken, so the changes include a rearrangement of the stack.", "r²SCAN": 0.52, "LAK": 0.56, "PBEsol": 0.44}], "agreement": {"margin": 0.1, "all methods": {"on_each_member's_sign": {"agree": 3, "disagree": 0, "too_close_to_tell": 1}, "on_each_pair's_order": {"agree": 5, "disagree": 0, "too_close_to_tell": 1}}, "LAK against r²SCAN": {"on_each_member's_sign": {"agree": 3, "disagree": 0, "too_close_to_tell": 1}, "on_each_pair's_order": {"agree": 6, "disagree": 0}, "mean_difference": 0.025, "mean_absolute_difference_as_percent_of_the_mean_size": 9.3, "mean_absolute_difference_in_changes_between_members_as_percent_of_their_mean_size": 12.4}, "PBEsol against r²SCAN": {"on_each_member's_sign": {"agree": 3, "disagree": 0, "too_close_to_tell": 1}, "on_each_pair's_order": {"agree": 5, "disagree": 0, "too_close_to_tell": 1}, "mean_difference": -0.05, "mean_absolute_difference_as_percent_of_the_mean_size": 16.0, "mean_absolute_difference_in_changes_between_members_as_percent_of_their_mean_size": 21.0}}}]}